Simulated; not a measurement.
{"formula": "VNi9Sb2", "space_group": "P4/mmm", "property": "relaxed structure and formation energy", "method": {"name": "r²SCAN", "program": "dft", "known_error": "On magnetic metals in our tests, it missed measured formation enthalpies by 0.08 eV per atom and volumes by 2% on average. Its competing phases and elements may have used any of our builds. Put on one zero, their energies agreed within 0.13 meV per atom in nine of ten, but about one magnetic run in fifty ended in another state."}, "notes": ["A learned potential took the relaxation's first steps, and DFT finished it. No distortion of lower symmetry was looked for, except any that an order of spins or orbitals brings, so the crystal may be unstable against one.", "The values with spin–orbit coupling rest on a further run, with no atom moved and the spins started along c. All the others leave it out.", "The hull is built from a list of measured and predicted phases of these elements, in the same method. Most of those were relaxed by a learned potential and then loosely by DFT, which in a few left the potential's cell as it was.", "In our tests the cohesive energies of 22 transition metals missed by 0.4 eV per atom on average, and a compound carries its elements' errors in proportion.", "The states at the Fermi level are averaged over about 0.1 eV.", "A label such as Ni1 counts that element's sites, in the structure's order.", "The formation energy is relative to bcc V, ferromagnetic fcc Ni and rhombohedral Sb.", "Our list of phases has no other structure of this formula, so none was compared."], "caution": "Some of these results are doubtful; see the notes after them.", "values": {"formation_energy_eV_per_atom": -0.119, "energy_above_hull_meV_per_atom": 41, "cohesive_energy_eV_per_atom": 4.42, "band_gap_eV": 0.0, "states_at_fermi_level_per_eV_per_atom": 0.59, "unenhanced_sommerfeld_coefficient_mJ_per_K2_per_mol_of_atoms": 1.38, "density_g_per_cm3": 9.46, "volume_Å3_per_atom": 12.04, "magnetic_order": "antiferromagnetic", "kind_of_order_is_decided_in_this_method": false, "net_moment_μB_per_formula_unit": 0.0, "formation_energy_with_spin_orbit_eV_per_atom": -0.117, "band_gap_with_spin_orbit_eV": 0.0, "states_at_fermi_level_with_spin_orbit_per_eV_per_atom": 0.6, "dimensions_of_bonding": 3, "is_polar": false, "nearest_neighbours_Å": {"Ni–Ni": 2.46, "V–Ni": 2.46, "Ni–Sb": 2.57}, "neighbours": {"V": "12 Ni (8 at 2.46 and 4 at 2.57 Å) [cuboctahedron]", "Ni1": "8 Ni at 2.46 Å and 4 V at 2.57 Å [cuboctahedron]", "Ni2": "8 Ni (4 at 2.57 and 4 at 2.63 Å) and 4 Sb at 2.61 Å [cuboctahedron]", "Ni3": "4 Sb at 2.57 Å and 8 Ni (4 at 2.63 and 4 at 2.64 Å) [cuboctahedron]", "Ni4": "2 V at 2.46 Å, 8 Ni (2 at 2.46, 4 at 2.57 and 2 at 2.64 Å) and 2 Sb at 2.65 Å [cuboctahedron]", "Sb": "12 Ni (4 at 2.57, 4 at 2.61 and 4 at 2.65 Å) [cuboctahedron]"}, "shortest_distances_of_other_pairs_Å": {"V–Sb": 3.58, "V–V": 3.64, "Sb–Sb": 3.64}, "lowest_mixture_of_other_formulas": [{"formula": "NiSb", "space_group": "P6_3/mmc", "share_of_atoms": 0.333, "formation_energy_eV_per_atom": -0.255, "structure_is_from": "the Materials Project"}, {"formula": "VNi3", "space_group": "I4/mmm", "share_of_atoms": 0.333, "formation_energy_eV_per_atom": -0.223, "structure_is_from": "the Materials Project"}, {"formula": "Ni", "share_of_atoms": 0.333}], "energy_above_that_mixture_meV_per_atom": 41}, "structure": {"cell": {"a": 3.641, "c": 10.899}, "sites": [["V", "1a", 0, 0, 0], ["Ni", "1c", 0.5, 0.5, 0], ["Ni", "2e", 0, 0.5, 0.5], ["Ni", "2h", 0.5, 0.5, 0.3264], ["Ni", "4i", 0, 0.5, 0.1516], ["Sb", "2g", 0, 0, 0.3282]], "relaxed_in": "r²SCAN", "before_relaxation": {"source": "a calculated one from the Alexandria database", "space_group": "P4/mmm", "cell": {"a": 3.68, "c": 11.01}, "sites": [["V", "1a", 0, 0, 0], ["Ni", "1c", 0.5, 0.5, 0], ["Ni", "2e", 0, 0.5, 0.5], ["Ni", "2h", 0.5, 0.5, 0.3267], ["Ni", "4i", 0, 0.5, 0.1522], ["Sb", "2g", 0, 0, 0.3291]]}}, "notes_on_the_results": {"notes": ["The magnetic order is undecided, since the lowest states are too close to rank with confidence. DFT often gives a metal weak moments that the real one lacks, so this one's may not be real."]}, "run_times": {"relaxation_and_ground_state": ["The learned potential PET-OMat, first guess at the structure, which DFT may not use (12 atoms): 8 s on 4 vCPUs (AMD EPYC).", "r²SCAN single point, 12 runs (12 atoms): from 14 s (784 k-points) to 1.9 min (256 k-points, spin-polarised, light settings) on 4 vCPUs, summing to 8.7 min.", "r²SCAN single point, 4 runs (spin-polarised): from 13 s (12 atoms, 784 k-points) to 56 s (24 atoms, 392 k-points) on 16 vCPUs, summing to 2.7 min.", "r²SCAN relaxation, 2 runs (12 atoms, 5 steps): 13 s (784 k-points) and 21 s (256 k-points, spin-polarised) on 16 vCPUs.", "r²SCAN single point, 6 runs (24 atoms, 128 k-points, spin-polarised, light settings): 1.9 to 6.4 min each on 16 vCPUs, summing to 20 min.", "r²SCAN single point with band energies (24 atoms, 392 k-points, bands at 96 k-points, spin-polarised): 64 s on 16 vCPUs (AMD EPYC).", "r²SCAN single point with density of states (24 atoms, 98 k-points, 784-point k-mesh for the density of states, spin-polarised): 37 s on 16 vCPUs (AMD EPYC).", "r²SCAN+SOC single point with density of states (24 atoms, 98 k-points, 784-point k-mesh for the density of states): 3.7 min on 16 vCPUs (Intel Xeon).", "Together these used 8.3 vCPU-hours."]}}